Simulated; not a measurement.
{"formula": "Ca6Cu3Ge5", "space_group": "Cm", "property": "relaxed structure and formation energy", "method": {"name": "r²SCAN", "program": "dft", "known_error": "On alloys and other crystals with few anions or none in our tests, it missed measured formation enthalpies by 0.05 eV per atom and volumes by 1.5% on average. Its competing phases and elements may have used any of our builds. Put on one zero, their energies agreed within 0.13 meV per atom in nine of ten, but about one magnetic run in fifty ended in another state."}, "notes": ["A learned potential took the relaxation's first steps, and DFT finished it. No distortion of lower symmetry was looked for, except any that an order of spins or orbitals brings, so the crystal may be unstable against one.", "The hull is built from a list of measured and predicted phases of these elements, in the same method. Most of those were relaxed by a learned potential and then loosely by DFT, which in a few left the potential's cell as it was.", "In our tests the cohesive energies of 22 transition metals missed by 0.4 eV per atom on average, and a compound carries its elements' errors in proportion.", "The states at the Fermi level are averaged over about 0.1 eV.", "A label such as Ca1 counts that element's sites, in the structure's order.", "The formation energy is relative to fcc Ca, fcc Cu and diamond Ge.", "Our list of phases has no other structure of this formula, so none was compared."], "values": {"formation_energy_eV_per_atom": -0.573, "energy_above_hull_meV_per_atom": 23, "cohesive_energy_eV_per_atom": 3.69, "band_gap_eV": 0.0, "states_at_fermi_level_per_eV_per_atom": 0.34, "unenhanced_sommerfeld_coefficient_mJ_per_K2_per_mol_of_atoms": 0.81, "density_g_per_cm3": 4.28, "volume_Å3_per_atom": 22.01, "magnetic_order": "none", "dimensions_of_bonding": 3, "is_polar": true, "nearest_neighbours_Å": {"Cu–Ge": 2.52, "Ge–Ge": 2.55, "Ca–Cu": 2.96, "Ca–Ge": 3.0}, "neighbours": {"Ca1 and Ca4": "7 Ge at 3.07 to 3.14 Å and 6 Ca at 3.54 to 3.88 Å", "Ca2": "6 Cu at 2.98 to 3.13 Å, 5 Ge (2 at 3.07, 1 at 3.24 and 2 at 3.28 Å) and 4 Ca (1 at 3.59, 1 at 3.60 and 2 at 3.79 Å)", "Ca3": "4 Ge (2 at 3.00 and 2 at 3.08 Å), 7 Cu at 3.03 to 3.32 Å and 4 Ca (1 at 3.57, 1 at 3.60 and 2 at 3.73 Å)", "Ca5": "3 Cu (1 at 2.96 and 2 at 3.24 Å), 5 Ge (2 at 3.10, 2 at 3.12 and 1 at 3.13 Å) and 6 Ca at 3.55 to 3.88 Å", "Ca6": "6 Ge at 3.00 to 3.12 Å, 2 Cu at 3.20 Å and 6 Ca at 3.54 to 3.85 Å", "Cu1": "3 Ge (2 at 2.53 and 1 at 2.55 Å), 1 Cu at 2.73 Å and 6 Ca at 3.07 to 3.20 Å", "Cu2": "1 Ge at 2.57 Å, 3 Cu (2 at 2.59 and 1 at 2.73 Å) and 6 Ca at 2.96 to 3.32 Å", "Cu3": "2 Ge at 2.52 and 2.56 Å, 2 Cu at 2.59 Å and 6 Ca at 3.03 to 3.25 Å", "Ge1 and Ge4": "2 Ge at 2.55 to 2.58 Å (107° apart) and 7 Ca at 3.07 to 3.14 Å", "Ge2 and Ge3": "1 Cu at 2.52 to 2.55 Å, 1 Ge at 2.56 to 2.58 Å (Cu–Ge–Ge 110 to 115°) and 7 Ca at 3.07 to 3.13 Å", "Ge5": "4 Cu (2 at 2.53, 1 at 2.56 and 1 at 2.57 Å) and 6 Ca (3 at 3.00, 1 at 3.24 and 2 at 3.28 Å)"}, "lowest_mixture_of_other_formulas": [{"formula": "CaCuGe", "space_group": "Pnma", "share_of_atoms": 0.536, "formation_energy_eV_per_atom": -0.515, "structure_is_from": "the Materials Project"}, {"formula": "Ca3CuGe3", "space_group": "C2/m", "share_of_atoms": 0.25, "formation_energy_eV_per_atom": -0.66, "structure_is_from": "Alexandria"}, {"formula": "Ca2Ge", "space_group": "Pnma", "share_of_atoms": 0.214, "formation_energy_eV_per_atom": -0.723, "structure_is_from": "the Materials Project"}], "energy_above_that_mixture_meV_per_atom": 23}, "structure": {"cell": {"a": 10.602, "b": 4.425, "c": 14.091, "beta": 111.2}, "sites": [["Ca", "2a", 0, 0, 0], ["Ca", "2a", 0.0577, 0, 0.5338], ["Ca", "2a", 0.1355, 0, 0.3051], ["Ca", "2a", 0.1982, 0, 0.8413], ["Ca", "2a", 0.3478, 0, 0.1577], ["Ca", "2a", 0.8505, 0, 0.6868], ["Cu", "2a", 0.3465, 0, 0.522], ["Cu", "2a", 0.4705, 0, 0.3823], ["Cu", "2a", 0.8386, 0, 0.3228], ["Ge", "2a", 0.4887, 0, 0.8427], ["Ge", "2a", 0.5567, 0, 0.6847], ["Ge", "2a", 0.642, 0, 0.1554], ["Ge", "2a", 0.7084, 0, 0.9977], ["Ge", "2a", 0.7306, 0, 0.4585]], "relaxed_in": "r²SCAN", "before_relaxation": {"source": "a guess, made by putting other elements into another crystal's structure, and relaxing or resizing it with learned potentials", "space_group": "Cm", "cell": {"a": 10.601, "b": 4.418, "c": 14.186, "beta": 110.69}, "sites": [["Ca", "2a", 0, 0, 0], ["Ca", "2a", 0.0573, 0, 0.5348], ["Ca", "2a", 0.1362, 0, 0.3052], ["Ca", "2a", 0.1974, 0, 0.8404], ["Ca", "2a", 0.3472, 0, 0.1573], ["Ca", "2a", 0.8513, 0, 0.688], ["Cu", "2a", 0.3458, 0, 0.5218], ["Cu", "2a", 0.4725, 0, 0.3839], ["Cu", "2a", 0.8369, 0, 0.3243], ["Ge", "2a", 0.4878, 0, 0.8434], ["Ge", "2a", 0.5548, 0, 0.6844], ["Ge", "2a", 0.6446, 0, 0.1557], ["Ge", "2a", 0.7102, 0, 0.9971], ["Ge", "2a", 0.7315, 0, 0.4598]]}}, "notes_on_the_results": {"notes": ["The relaxed crystal is itself among the listed phases, one built by analogy with a form of Ca₆Ag₃Ge₅.", "No moments survive from a start with parallel spins."]}, "run_times": {"relaxation_and_ground_state": ["The learned potential PET-MAD, first guess at the structure, which DFT may not use (14 atoms): 13 s on 4 vCPUs (AMD EPYC).", "r²SCAN single point, 2 runs (14 atoms): 31 s (120 k-points, light settings) and 43 s (36 k-points, spin-polarised) on 4 vCPUs (AMD EPYC).", "r²SCAN single point, 2 runs (14 atoms): 18 s (120 k-points, spin-polarised, light settings) and 26 s (288 k-points) on 16 vCPUs (AMD EPYC).", "r²SCAN relaxation (14 atoms, 144 k-points, 6 steps): 29 s on 16 vCPUs (AMD EPYC).", "r²SCAN single point with band energies (14 atoms, 144 k-points, bands at 232 k-points): 36 s on 16 vCPUs (AMD EPYC).", "Together these used 35 vCPU-minutes."]}}